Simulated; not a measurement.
{"formula": "Ir2CrSi", "space_group": "I4/mmm", "property": "altermagnetism and spin splitting", "method": {"name": "r²SCAN", "program": "dft", "known_error": "Its classing of a given order agreed with a second analysis for all 137 antiferromagnets in our tests, so it is as sure as the calculated order and structure."}, "notes": ["The values leave out spin–orbit coupling.", "The remaining notes are on the crystal's structure and ground state.", "r²SCAN puts the magnetic metals Cr, Fe and Co too low in energy beside many of their compounds, so one that has been made can seem unstable, most of all where that element is among its competing phases.", "r²SCAN can give a metal moments that are too large, or that the real one lacks, and can choose the wrong order."], "values": {"is_altermagnet": false, "largest_spin_moment_within_a_sphere_μB": 2.55}, "structure": {"cell": {"a": 3.903, "c": 6.971}, "sites": [["Ir", "4d", 0, 0.5, 0.25], ["Cr", "2a", 0, 0, 0], ["Si", "2b", 0, 0, 0.5]], "relaxed_in": "r²SCAN", "starting_structure": "a calculated one from the Alexandria database"}, "ground_state": {"method": "r²SCAN", "program": "dft", "energy_above_hull_meV_per_atom": 47, "magnetic_order": "antiferromagnetic"}, "notes_on_the_results": {"notes": ["In the calculated order, spins are parallel out to 3.90 Å, and opposed in all of the Cr–Cr pairs at 4.45 Å and in none at 5.52 Å. The real crystal's pattern can be another.", "It isn't an altermagnet, since a translation takes one spin's atoms to the other's, which makes the two spins' bands the same at every k-point. None of the orders that were searched is one."]}}